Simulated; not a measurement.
{"formula": "Sr3MnSnO7", "space_group": "I4mm", "property": "piezoelectric response", "method": {"name": "r²SCAN+U (U = 1.7 eV on Mn), from the Berry phases and stresses of strained cells, the Born charges and the vibrations at Γ, at 0 K", "program": "dft", "known_error": "In our tests of r²SCAN on three crystals like wurtzite, d₃₃ was 2 to 20% from the measured one, and a soft crystal's coefficients, or those whose electrons' and atoms' parts largely cancel, can be much further off; none of those tests was on a magnet."}, "notes": ["The values leave out spin–orbit coupling.", "The remaining notes are on the crystal's structure and ground state.", "In our tests on oxides, the gap in r²SCAN with a U missed measured ones by 0.5 eV on average, and was about as often too wide as too narrow.", "r²SCAN+U can choose the wrong magnetic order, or give one to a crystal that really has none."], "values": {"largest_longitudinal_e_C_per_m2": null, "largest_longitudinal_d_pC_per_N": null, "largest_shear_d_pC_per_N": null, "size_of_hydrostatic_d_pC_per_N": null, "largest_longitudinal_g_mV_m_per_N": null, "largest_thickness_coupling_k2_percent": null, "largest_shear_thickness_coupling_k2_percent": null, "largest_clamped_film_e31f_C_per_m2": null, "largest_harvesting_figure_GPa": null, "e_C_per_m2": null, "d_pC_per_N": null}, "structure": {"cell": {"a": 3.942, "c": 20.384}, "sites": [["Sr", "2a", 0, 0, 0], ["Sr", "2a", 0, 0, 0.1751], ["Sr", "2a", 0, 0, 0.3698], ["Mn", "2a", 0, 0, 0.5825], ["Sn", "2a", 0, 0, 0.7781], ["O", "2a", 0, 0, 0.4907], ["O", "2a", 0, 0, 0.6758], ["O", "2a", 0, 0, 0.8802], ["O", "4b", 0, 0.5, 0.0842], ["O", "4b", 0, 0.5, 0.277]], "relaxed_in": "r²SCAN+U (U = 1.7 eV on Mn)", "starting_structure": "a calculated one, made by putting other elements into a structure from the Materials Project or the Crystallography Open Database and relaxing it with the learned potential PET-OMat"}, "ground_state": {"method": "r²SCAN+U", "program": "dft", "energy_above_hull_meV_per_atom": 47, "magnetic_order": "antiferromagnetic"}, "notes_on_the_results": {"notes": ["No reliable coefficients were found. A vibration at Γ is imaginary, at 118i cm⁻¹, so in r²SCAN+U the crystal would distort, unless zero-point motion or heat holds it. The response to a strain is given only at a minimum. That vibration's kinetic energy is 51% O and 49% Mn. Moving the atoms along the vibration at 118i cm⁻¹ would lower the space group to Cm, or further, depending on how its components are combined."]}, "run_times": {"this_property": ["r²SCAN+U finite-difference Γ-point phonons with their ground state (24 atoms, 128 k-points, spin-polarised): 18 min on 16 vCPUs (AMD EPYC).", "r²SCAN+U single point with Berry-phase polarisation, 31 runs (24 atoms, 7×7×7 k-mesh, spin-polarised): 36 s to 3.3 min each on 16 vCPUs, summing to 45 min.", "HSE06 single point (24 atoms, 32 k-points, spin-polarised): 67 s on 16 vCPUs (AMD EPYC).", "HSE06 DFPT permittivity and Born charges with their ground state (24 atoms, 32 k-points, spin-polarised): 52 min on 32 vCPUs (Intel Xeon).", "PBEsol+U single point, 12 runs (24 atoms, spin-polarised): from 10 s to 34 s (both of those: 32 k-points) on 4 vCPUs, summing to 3.2 min.", "PBEsol+U single point (24 atoms, 128 k-points, spin-polarised): 15 s on 16 vCPUs (AMD EPYC).", "PBEsol+U search for the lowest filling of the orbitals, 2 runs (24 atoms, 15 k-points, spin-polarised, light settings): 9 to 11 s each on 4 vCPUs.", "PBEsol+U single point with band energies, 2 runs (24 atoms, 128 k-points, spin-polarised): 18 s (bands at 9 k-points) and 30 s (bands at 79 k-points) on 16 vCPUs (AMD EPYC).", "PBEsol+U DFPT permittivity and Born charges with their ground state (24 atoms, 128 k-points, 360-point k-mesh for the density and further k-points of its own for the field's response, spin-polarised): 4.5 min on 32 vCPUs (Intel Xeon).", "Together these used 48 vCPU-hours."]}}